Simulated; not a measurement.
{"formula": "Rh2Sb", "space_group": "Fm-3m", "property": "relaxed structure and formation energy", "method": {"name": "r²SCAN", "program": "dft", "known_error": "On compounds other than oxides and halides in our tests, it missed measured formation enthalpies by 0.06 eV per atom and volumes by 1.6% on average. Its competing phases and elements may have used any of our builds. Put on one zero, their energies agreed within 0.13 meV per atom in nine of ten, but about one magnetic run in fifty ended in another state."}, "notes": ["A learned potential took the relaxation's first steps, and DFT finished it. No distortion of lower symmetry was looked for, except any that an order of spins or orbitals brings, so the crystal may be unstable against one.", "The values with spin–orbit coupling rest on a further run, with no atom moved. All the others leave it out.", "The hull is built from a list of measured and predicted phases of these elements, in the same method. Most of those were relaxed by a learned potential and then loosely by DFT, which in a few left the potential's cell as it was.", "In our tests the cohesive energies of 22 transition metals missed by 0.4 eV per atom on average, and a compound carries its elements' errors in proportion.", "The states at the Fermi level are averaged over about 0.1 eV.", "The formation energy is relative to fcc Rh and rhombohedral Sb."], "structure": {"cell": {"a": 5.994}, "sites": [["Rh", "8c", 0.25, 0.25, 0.25], ["Sb", "4a", 0, 0, 0]], "relaxed_in": "r²SCAN", "before_relaxation": {"source": "a calculated one from the Alexandria database", "space_group": "Fm-3m", "cell": {"a": 6.044}, "sites": [["Rh", "8c", 0.25, 0.25, 0.25], ["Sb", "4a", 0, 0, 0]]}}, "values": {"formation_energy_eV_per_atom": -0.374, "energy_above_hull_meV_per_atom": 1, "cohesive_energy_eV_per_atom": 4.85, "band_gap_eV": 0.0, "states_at_fermi_level_per_eV_per_atom": 0.4, "unenhanced_sommerfeld_coefficient_mJ_per_K2_per_mol_of_atoms": 0.94, "density_g_per_cm3": 10.1, "volume_Å3_per_atom": 17.95, "magnetic_order": "none", "formation_energy_with_spin_orbit_eV_per_atom": -0.366, "band_gap_with_spin_orbit_eV": 0.0, "states_at_fermi_level_with_spin_orbit_per_eV_per_atom": 0.4, "dimensions_of_bonding": 3, "is_polar": false, "nearest_neighbours_Å": {"Rh–Sb": 2.6}, "neighbours": {"Rh": "4 Sb at 2.60 Å and 6 Rh at 3.00 Å", "Sb": "8 Rh at 2.60 Å [cube]"}, "lowest_mixture_of_other_formulas": [{"formula": "Rh3Sb2", "space_group": "Cmcm", "share_of_atoms": 0.833, "formation_energy_eV_per_atom": -0.449, "structure_is_from": "our own calculations"}, {"formula": "Rh", "share_of_atoms": 0.167}], "energy_above_that_mixture_meV_per_atom": 1}, "measured": ["Measured on SbRh2 (Pnma): volume 15.89 Å³/atom (diffraction)."], "notes_on_the_results": {"notes": ["Another structure of this formula, a measured one (COD 7222905) in space group Pnma, lies 4 meV per atom above the crystal, which counts as a tie, and its volume is about 10% smaller.", "The relaxed crystal is itself among the listed phases, one built by analogy with a form of Rh₂As.", "No lower state came from starting with parallel spins."]}, "run_times": {"relaxation_and_ground_state": ["The learned potential PET-MAD, first guess at the structure, which DFT may not use (3 atoms): 16 s on 4 vCPUs (AMD EPYC).", "r²SCAN single point, 4 runs (3 atoms): from 3 s to 5 s (both of those: 9×9×9 k-mesh, spin-polarised, light settings) on 4 vCPUs (AMD EPYC), summing to 17 s.", "r²SCAN relaxation, 2 runs (3 atoms, 4 steps): 6 s (9×9×9 k-mesh) and 11 s (16×16×16 k-mesh) on 4 vCPUs (AMD EPYC).", "r²SCAN single point with band energies (3 atoms, 9×9×9 k-mesh, bands at 145 k-points): 6 s on 4 vCPUs (AMD EPYC).", "r²SCAN single point with density of states (3 atoms, 14×14×14 k-mesh): 6 s on 4 vCPUs (AMD EPYC).", "r²SCAN+SOC single point with density of states (3 atoms, 14×14×14 k-mesh): 8 s on 16 vCPUs (AMD EPYC).", "Together these used 6.3 vCPU-minutes."]}}